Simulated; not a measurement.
{"formula": "LiCe2Br6", "space_group": "C2/m", "property": "electric field gradients and quadrupole couplings", "method": {"name": "r²SCAN+rVV10", "program": "dft", "known_error": "In our tests on 74 crystals, none a known magnet or with a U, 83 quadrupole couplings lay typically 10% from the measured ones, but small ones can be far off, and in four salts with nearly degenerate d orbitals Fe's Mössbauer splittings were mostly 1.6 to 3 times too large."}, "notes": ["The gradients are for atoms at rest. Vzz is the tensor's principal value of largest size. A coupling is the size of eQVzz/h, for the isotope's tabulated quadrupole moment Q (Stone, IAEA, INDC(NDS)-0833, 2021). A site's number counts its element's sites in the structure's order.", "Spin–orbit coupling is left out, which can move the gradients at and beside Ce. In our tests it moved some heavy elements' by next to nothing, and Bi's in Bi₂Se₃ by over half.", "The remaining notes are on the crystal's structure and ground state.", "r²SCAN leaves the 4f electron of trivalent Ce at the Fermi level, which can make an insulator a metal. A partly filled 4f shell has several states in r²SCAN, and a calculation can end in one that is up to 0.1 eV per atom above the lowest.", "Beside the open 4f shell of trivalent Ce, Eu or Yb, the gap in r²SCAN+rVV10 usually opens at the 4f levels, and was 4 to 8 times too narrow in our tests on five oxides.", "r²SCAN+rVV10 can choose the wrong magnetic order, or give one to a crystal that really has none."], "caution": "Some of these results are doubtful; see the notes after them.", "values": {"sites": {"Li": {"Vzz_1e21_V_per_m2": 0.25, "asymmetry": 0.57, "isotope": "7Li", "quadrupole_coupling_size_MHz": 0.242, "highest_NQR_line_MHz": 0.128}, "Ce": {"Vzz_1e21_V_per_m2": null}, "Br1": {"Vzz_1e21_V_per_m2": -3.57, "asymmetry": 0.39, "isotope": "79Br", "quadrupole_coupling_size_MHz": 26.7, "highest_NQR_line_MHz": 13.7}, "Br2": {"Vzz_1e21_V_per_m2": -4.4, "asymmetry": 0.51, "isotope": "79Br", "quadrupole_coupling_size_MHz": 32.8, "highest_NQR_line_MHz": 17.1}, "Br3": {"Vzz_1e21_V_per_m2": 3.82, "asymmetry": 0.67, "Vzz_axis": "at 49° to its shortest bond (to Ce)", "isotope": "79Br", "quadrupole_coupling_size_MHz": 28.5, "highest_NQR_line_MHz": 15.3}}}, "structure": {"cell": {"a": 12.808, "b": 4.006, "c": 11.554, "beta": 110.7}, "sites": [["Li", "2a", 0, 0, 0], ["Ce", "4i", 0.3144, 0, 0.7024], ["Br", "4i", -0.0066, 0, 0.2367], ["Br", "4i", 0.207, 0, 0.1084], ["Br", "4i", 0.3532, 0, 0.4542]], "relaxed_in": "r²SCAN+rVV10", "starting_structure": "a calculated one from the Alexandria database"}, "ground_state": {"method": "r²SCAN+rVV10", "program": "dft", "energy_above_hull_meV_per_atom": 65, "magnetic_order": "ferromagnetic", "kind_of_order_is_decided_in_this_method": false}, "notes_on_the_results": {"notes": ["In 10²¹ V/m², Vzz comes out as +2.8 (asymmetry 1.00) at Ce. That isn't given as a value, since the f shell may be partly filled, and this calculation can't be relied on for which of its orbitals are filled.", "By Löwdin's projections, Br1's p orbital along the axis of Vzz holds 1.87 electrons, and the two across it 1.80 each on average; Br2's p orbital along the axis of Vzz holds 1.85 electrons, and the two across it 1.81 each on average; Br3's p orbital along the axis of Vzz holds 1.75 electrons, and the two across it 1.80 each on average. These counts move charge from anions to cations, so they compare only between sites with like neighbours, and to about 0.03 electron. In our tests an imbalance of under 0.2 electron followed the gradient poorly.", "The gradients are those of the magnetic state, whose order, uneven filling of the orbitals or slight distortion can give a site a gradient or an asymmetry that the structure's symmetry forbids. Where it makes a site's atoms differ, the largest is given. Vzz runs from −3.57 to −2.77 at Br1, from −4.40 to −3.62 at Br2, from +3.58 to +3.82 at Br3 and from −2.78 to +2.80 at Ce. An NQR line leaves out the hyperfine field of that order, which would split it.", "Where the asymmetry is near 1, Vzz's sign and axis say little.", "The remaining notes are on the crystal's structure and ground state.", "The magnetic order is undecided, since the lowest states are too close to rank with confidence.", "A distortion to a lower symmetry shifts atoms by up to 0.07 Å, which is averaged out in the structure that is given."]}, "run_times": {"this_property": ["r²SCAN+rVV10 single point with electric field gradients, with its SCF unconverged (36 atoms, 45 k-points, spin-polarised): 21 min on 16 vCPUs (Intel Xeon).", "r²SCAN+rVV10 single point with electric field gradients (36 atoms, 45 k-points, spin-polarised): 34 min on 32 vCPUs (Intel Xeon).", "r²SCAN+rVV10 single point, with its SCF unconverged (36 atoms, 45 k-points, spin-polarised): 25 min on 16 vCPUs (Intel Xeon).", "r²SCAN+rVV10 single point (36 atoms, 45 k-points, spin-polarised): 39 min on 32 vCPUs (Intel Xeon).", "Together these used 51 vCPU-hours."]}}